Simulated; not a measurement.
{"formula": "VFeB", "space_group": "Pmma", "property": "magnetic ground state among collinear orders", "method": {"name": "r²SCAN", "program": "dft", "known_error": "On metals of V to Ni other than oxides and halides in our tests, it told rightly whether a magnet has a net moment or is an antiferromagnet in 82 of 96, made strong magnets' net moments 14% too large on average, and gave moments to 13 of 22 that have no magnetic order. Its competing phases and elements may have used any of our builds. Put on one zero, their energies agreed within 0.13 meV per atom in nine of ten, but about one magnetic run in fifty ended in another state."}, "notes": ["The moments are spins alone, and a site's is that within a sphere whose radius is about 0.4 of its atom's shortest bond.", "A label such as V1 counts that element's sites, in the structure's order.", "r²SCAN puts the magnetic metals Cr, Fe and Co too low in energy beside many of their compounds, so one that has been made can seem unstable, most of all where that element is among its competing phases.", "Plain r²SCAN's moments in the antiferromagnetic metals that we tested were about right where the measured ones are large, but 1 to 2 μB too high where those are about 2 μB or less. Plain r²SCAN also gives moments, small or large, to many metals that have no magnetic order."], "caution": "Some of these results are doubtful; see the notes after them.", "structure": {"cell": {"a": 9.907, "b": 2.981, "c": 5.78}, "sites": [["V", "2e", 0.25, 0, 0.146], ["V", "4i", 0.045, 0, 0.7687], ["Fe", "2f", 0.25, 0.5, 0.8019], ["Fe", "4j", 0.1234, 0.5, 0.4249], ["B", "2e", 0.25, 0, 0.5515], ["B", "4j", 0.086, 0.5, 0.0522]], "relaxed_in": "r²SCAN", "starting_structure": "a calculated one from the Alexandria database"}, "values": {"magnetic_order": "antiferromagnetic", "kind_of_order_is_decided_in_this_method": true, "net_moment_μB_per_formula_unit": 0.0, "site_moments_μB": {"V1": [0.18, -0.18], "V2": [0.12, -0.12], "Fe1": [1.6, -1.6], "Fe2": [1.33, -1.33], "B1": [0.03, -0.03]}, "list_of_orders": [{"order": "the ground state's order (spins opposed in all of the Fe1–Fe2 pairs at 2.51 Å, all of the Fe2–Fe2 pairs at 2.59 Å and all of the Fe1–Fe1 pairs at 5.45 Å)", "energy_meV_per_magnetic_atom": -79}, {"order": "spins opposed in half of the Fe1–Fe2 pairs at 2.51 Å, all of the Fe2–Fe2 pairs at 2.59 Å and all of the Fe1–Fe1 pairs at 5.45 Å", "energy_meV_per_magnetic_atom": -77}, {"order": "spins opposed in 3/4 of the Fe1–Fe2 pairs at 2.51 Å, half of the Fe2–Fe2 pairs at 2.59 Å and all of the Fe1–Fe1 pairs at 5.45 Å", "energy_meV_per_magnetic_atom": -74}, {"order": "parallel spins (0.7 to 1.0 μB on Fe)", "energy_meV_per_magnetic_atom": 0}]}, "ground_state": {"method": "r²SCAN", "program": "dft", "energy_above_hull_meV_per_atom": 115}, "notes_on_the_results": {"notes": ["By their coarse meshes of k-points, the list's energies can be several meV off.", "Spins are opposed in all of the Fe1–Fe2 pairs at 2.51 Å and in all of the Fe2–Fe2 pairs at 2.59 Å. The spins form alternating (100) layers, 1.2 to 2.4 Å apart.", "This is the lowest state found from 34 collinear starts. The list's distances and energies, per Fe, are from rougher runs with fewer k-points, on the structure relaxed from parallel spins. With the two compared states relaxed and with the full k-points, this state lies 85 meV per Fe below parallel spins. The list leaves out further states, from −74 up.", "By our own fit to the orders' energies, the Fe2–Fe2 pairs at 2.51 Å favour opposed spins, yet this order has them parallel. So a non-collinear order, which this search leaves out, may be lower."]}}